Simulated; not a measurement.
{"formula": "C18H16O5", "space_group": "P-1", "property": "electric field gradients and quadrupole couplings", "method": {"name": "r²SCAN+rVV10", "program": "dft", "known_error": "In our tests on 74 crystals, 83 quadrupole couplings of various elements lay typically 10% from the measured ones, and within 25% four times in five, though small ones can be far off."}, "notes": ["The gradients are for atoms at rest. Vzz is the tensor's principal value of largest size. A coupling is the size of eQVzz/h, for the isotope's tabulated quadrupole moment Q (Stone, IAEA, INDC(NDS)-0833, 2021). A site's number counts its element's sites in the structure's order.", "Our tests had no ²H. Where water or a CH₃, NH₃ or NH₄ group turns, a measured coupling is an average, and can be far smaller.", "The remaining notes are on the crystal's structure and ground state.", "In a crystal of molecules, the gap in r²SCAN+rVV10 was typically 35 to 45% narrower than by G₀W₀ in our tests."], "structure": {"cell": {"a": 8.449, "b": 10.197, "c": 10.064, "alpha": 63.7, "beta": 72.29, "gamma": 65.85}, "sites": [["C", "2i", 0.0073, 0.1958, 0.4429], ["C", "2i", 0.0855, 0.8931, 0.8461], ["C", "2i", 0.1486, 0.0133, 0.807], ["C", "2i", 0.1813, 0.4838, 0.0787], ["C", "2i", 0.1755, 0.7445, 0.936], ["C", "2i", 0.223, 0.5861, 0.4379], ["C", "2i", 0.2519, 0.7241, 0.3967], ["C", "2i", 0.2543, 0.2483, 0.8335], ["C", "2i", 0.3017, 0.9888, 0.8541], ["C", "2i", 0.3257, 0.7183, 0.9869], ["C", "2i", 0.3543, 0.4648, 0.3981], ["C", "2i", 0.3666, 0.1177, 0.8121], ["C", "2i", 0.3888, 0.8397, 0.944], ["C", "2i", 0.4126, 0.7481, 0.308], ["C", "2i", 0.4426, 0.2067, 0.4115], ["C", "2i", 0.449, 0.8938, 0.2515], ["C", "2i", 0.4596, 0.3798, 0.7228], ["C", "2i", 0.4847, 0.52, 0.6824], ["H", "2i", 0.0332, 0.0867, 0.1912], ["H", "2i", 0.0424, 0.709, 0.6577], ["H", "2i", 0.083, 0.0916, 0.4185], ["H", "2i", 0.0893, 0.2269, 0.4818], ["H", "2i", 0.0779, 0.1288, 0.7381], ["H", "2i", 0.1083, 0.4115, 0.0912], ["H", "2i", 0.1034, 0.5653, 0.5071], ["H", "2i", 0.1196, 0.263, 0.8872], ["H", "2i", 0.1671, 0.4944, 0.1857], ["H", "2i", 0.3198, 0.4322, 0.0414], ["H", "2i", 0.3933, 0.6047, 0.0602], ["H", "2i", 0.3838, 0.1153, 0.4619], ["H", "2i", 0.3779, 0.6121, 0.7111], ["H", "2i", 0.438, 0.8308, 0.542], ["H", "2i", 0.4731, 0.236, 0.2904], ["H", "2i", 0.5078, 0.8192, 0.9802], ["O", "2i", 0.108, 0.6309, 0.9692], ["O", "2i", 0.1363, 0.8383, 0.4432], ["O", "2i", 0.2963, 0.3754, 0.7964], ["O", "2i", 0.313, 0.3349, 0.4478], ["O", "2i", 0.3377, 0.0168, 0.2566]], "relaxed_in": "r²SCAN+rVV10", "starting_structure": "a measured one from the Crystallography Open Database"}, "values": {"sites": {"C1": {"Vzz_1e21_V_per_m2": 4.91, "asymmetry": 0.22}, "C2": {"Vzz_1e21_V_per_m2": 2.35, "asymmetry": 0.26}, "C3": {"Vzz_1e21_V_per_m2": 2.88, "asymmetry": 0.16}, "C4": {"Vzz_1e21_V_per_m2": 4.57, "asymmetry": 0.16}, "C5": {"Vzz_1e21_V_per_m2": -3.62, "asymmetry": 0.19}, "C6": {"Vzz_1e21_V_per_m2": 0.77, "asymmetry": 0.34}, "C7": {"Vzz_1e21_V_per_m2": -3.25, "asymmetry": 0.12}, "C8": {"Vzz_1e21_V_per_m2": -4.02, "asymmetry": 0.23}, "C9": {"Vzz_1e21_V_per_m2": 1.88, "asymmetry": 0.74}, "C10": {"Vzz_1e21_V_per_m2": 1.97, "asymmetry": 0.23}, "C11": {"Vzz_1e21_V_per_m2": -3.62, "asymmetry": 0.11}, "C12": {"Vzz_1e21_V_per_m2": 1.69, "asymmetry": 0.43}, "C13": {"Vzz_1e21_V_per_m2": 2.96, "asymmetry": 0.02}, "C14": {"Vzz_1e21_V_per_m2": 0.64, "asymmetry": 0.54}, "C15": {"Vzz_1e21_V_per_m2": 4.83, "asymmetry": 0.05}, "C16": {"Vzz_1e21_V_per_m2": 3.75, "asymmetry": 0.12}, "C17": {"Vzz_1e21_V_per_m2": -3.77, "asymmetry": 0.35}, "C18": {"Vzz_1e21_V_per_m2": 0.59, "asymmetry": 0.51}, "H1": {"Vzz_1e21_V_per_m2": 2.76, "asymmetry": 0.07, "isotope": "2H", "quadrupole_coupling_size_MHz": 0.191, "highest_NQR_line_MHz": 0.146}, "H2": {"Vzz_1e21_V_per_m2": 2.68, "asymmetry": 0.1, "isotope": "2H", "quadrupole_coupling_size_MHz": 0.185, "highest_NQR_line_MHz": 0.143}, "H3": {"Vzz_1e21_V_per_m2": 2.64, "asymmetry": 0.08, "isotope": "2H", "quadrupole_coupling_size_MHz": 0.183, "highest_NQR_line_MHz": 0.141}, "H4": {"Vzz_1e21_V_per_m2": 2.7, "asymmetry": 0.09, "isotope": "2H", "quadrupole_coupling_size_MHz": 0.186, "highest_NQR_line_MHz": 0.144}, "H5": {"Vzz_1e21_V_per_m2": 2.88, "asymmetry": 0.06, "isotope": "2H", "quadrupole_coupling_size_MHz": 0.199, "highest_NQR_line_MHz": 0.152}, "H6": {"Vzz_1e21_V_per_m2": 2.71, "asymmetry": 0.09, "isotope": "2H", "quadrupole_coupling_size_MHz": 0.187, "highest_NQR_line_MHz": 0.145}, "H7": {"Vzz_1e21_V_per_m2": 2.94, "asymmetry": 0.11, "isotope": "2H", "quadrupole_coupling_size_MHz": 0.203, "highest_NQR_line_MHz": 0.158}, "H8": {"Vzz_1e21_V_per_m2": 2.81, "asymmetry": 0.1, "isotope": "2H", "quadrupole_coupling_size_MHz": 0.194, "highest_NQR_line_MHz": 0.151}, "H9": {"Vzz_1e21_V_per_m2": 2.66, "asymmetry": 0.08, "isotope": "2H", "quadrupole_coupling_size_MHz": 0.184, "highest_NQR_line_MHz": 0.142}, "H10": {"Vzz_1e21_V_per_m2": 2.74, "asymmetry": 0.08, "isotope": "2H", "quadrupole_coupling_size_MHz": 0.189, "highest_NQR_line_MHz": 0.145}, "H11": {"Vzz_1e21_V_per_m2": 2.9, "asymmetry": 0.09, "isotope": "2H", "quadrupole_coupling_size_MHz": 0.2, "highest_NQR_line_MHz": 0.155}, "H12": {"Vzz_1e21_V_per_m2": 2.79, "asymmetry": 0.11, "isotope": "2H", "quadrupole_coupling_size_MHz": 0.193, "highest_NQR_line_MHz": 0.15}, "H13": {"Vzz_1e21_V_per_m2": 2.92, "asymmetry": 0.1, "isotope": "2H", "quadrupole_coupling_size_MHz": 0.202, "highest_NQR_line_MHz": 0.157}, "H14": {"Vzz_1e21_V_per_m2": 2.66, "asymmetry": 0.09, "isotope": "2H", "quadrupole_coupling_size_MHz": 0.184, "highest_NQR_line_MHz": 0.142}, "H15": {"Vzz_1e21_V_per_m2": 2.68, "asymmetry": 0.09, "isotope": "2H", "quadrupole_coupling_size_MHz": 0.186, "highest_NQR_line_MHz": 0.143}, "H16": {"Vzz_1e21_V_per_m2": 2.91, "asymmetry": 0.07, "isotope": "2H", "quadrupole_coupling_size_MHz": 0.201, "highest_NQR_line_MHz": 0.154}, "O1": {"Vzz_1e21_V_per_m2": 17.3, "asymmetry": 0.72, "Vzz_axis": "at 31° to its shortest bond (to C)", "isotope": "17O", "quadrupole_coupling_size_MHz": 10.7, "highest_NQR_line_MHz": 2.97}, "O2": {"Vzz_1e21_V_per_m2": 17.2, "asymmetry": 0.54, "Vzz_axis": "at 31° to its shortest bond (to C)", "isotope": "17O", "quadrupole_coupling_size_MHz": 10.7, "highest_NQR_line_MHz": 3.04}, "O3": {"Vzz_1e21_V_per_m2": 15.0, "asymmetry": 0.2, "Vzz_axis": "at 32° to its shortest bond (to C)", "isotope": "17O", "quadrupole_coupling_size_MHz": 9.28, "highest_NQR_line_MHz": 2.76}, "O4": {"Vzz_1e21_V_per_m2": 16.9, "asymmetry": 0.65, "Vzz_axis": "at 30° to its shortest bond (to C)", "isotope": "17O", "quadrupole_coupling_size_MHz": 10.4, "highest_NQR_line_MHz": 2.93}, "O5": {"Vzz_1e21_V_per_m2": -17.2, "asymmetry": 0.03, "Vzz_axis": "at 89° to its shortest bond (to C)", "isotope": "17O", "quadrupole_coupling_size_MHz": 10.7, "highest_NQR_line_MHz": 3.2}}}, "ground_state": {"method": "r²SCAN+rVV10", "program": "dft", "energy_above_hull_meV_per_atom": 249, "magnetic_order": "none"}, "notes_on_the_results": {"notes": ["By Löwdin's projections, O1's p orbital along the axis of Vzz holds 1.25 electrons, and the two across it 1.73 each on average; O2's p orbital along the axis of Vzz holds 1.25 electrons, and the two across it 1.72 each on average; O5's p orbital along the axis of Vzz holds 1.85 electrons, and the two across it 1.46 each on average. These counts move charge from anions to cations, so they compare only between sites with like neighbours, and to about 0.03 electron. In our tests such counts followed large changes of a gradient, but not always those of about 10%.", "The remaining notes are on the crystal's structure and ground state.", "Its volume ends 7% smaller than in the measured structure from which it began. The calculation leaves out thermal and zero-point expansion."]}, "run_times": {"this_property": ["r²SCAN+rVV10 single point with electric field gradients (78 atoms, 64 k-points): 80 s on 16 vCPUs (Intel Xeon).", "r²SCAN+rVV10 single point (78 atoms, 64 k-points): 1.8 min on 16 vCPUs (Intel Xeon).", "Together these used 50 vCPU-minutes."]}}